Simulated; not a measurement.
{"formula": "BaYMn2O5", "space_group": "P4/nmm", "property": "orbital make-up of the electronic states", "method": {"name": "r²SCAN+U (U = 1.7 eV on Mn), with Löwdin's projections of the states", "program": "our DFT code", "known_error": "In our tests on eleven compounds of Cr to Ni, VASP's U, which acts on other orbitals than our DFT code's, gave the d states 1 to 9 points more of the valence edge, in one made the lowest empty state another band's, and moved the d states' centre up by up to 0.4 eV and the anion's p down by up to 0.6 in the five where those were compared, while another choice of orbitals often changes a share by 10 to 60% of itself."}, "notes": ["Our DFT code projects the states on free atoms' orbitals, made orthogonal by Löwdin's method, and our own script averages over energy, so counts and shares are approximate.", "A shell's centre is the mean energy of the middle 80% of its filled states, over all its element's atoms, and its marks are the means around their 10% and 90% points. Its count includes its share of the bonds, so a formally empty shell has one too.", "What a shell has below the lowest energy that is counted, as in the 2s bands of N, O and F, is left out, so its count can be short.", "Energies are from the Fermi level, and states are counted down to −12 eV, or −17 for Ba 5p. A shell may have gaps between its marks, so its centre is a mean and needn't be a level. Weight in a distant band can pull a mark far out, and the centre too.", "The U lowers the filled states of the shell that it acts on and raises the empty ones, so these figures depend on its size.", "Densities of states are of both spins, and are converged to about 5%, except beside narrow peaks and in dips. Those at the Fermi level are averaged over about 0.1 eV, so beside a steep edge they take in its tail.", "The rest of the states lies in shells that aren't named, such as most elements' outer s, or in no orbital, as between the atoms. Most metals' empty p shells aren't projected on, so their neighbours' counts and shares take in part of that weight.", "The empty d shell of Ba is projected on for the shares, and not for the counts.", "The d shells of Ba and Y are wide enough to take in part of the neighbours' states, so their weight in the filled states and at the Fermi level can be too high.", "These states are calculated without spin–orbit coupling, which would split Ba 5p.", "The remaining notes are on the crystal's structure and ground state.", "r²SCAN+U can choose the wrong magnetic order, or give one to a crystal that really has none."], "caution": "The crystal's structure or ground state is in some doubt; see the notes after the results.", "values": {"filled_shells": {"Ba 5p": {"electrons_per_atom": 5.9, "centre_eV": -12.81, "lower_mark_eV": -13.1, "upper_mark_eV": -11.9}, "Y 4d": {"electrons_per_atom": 1.2, "centre_eV": -4.76, "lower_mark_eV": -6.4, "upper_mark_eV": -2.7}, "Mn 3d": {"electrons_per_atom": 5.1, "centre_eV": -3.99, "lower_mark_eV": -6.3, "upper_mark_eV": -1.4}, "O 2p": {"electrons_per_atom": 5.1, "centre_eV": -4.11, "lower_mark_eV": -6.2, "upper_mark_eV": -2.2}}, "states_at_the_fermi_level_per_eV_per_atom": 0.07, "mean_states_per_eV_per_atom_in_ranges_from_the_fermi_level": {"−1.5 to 0 eV": 0.17, "−0.3 to 0 eV": 0.073, "0 to 0.3 eV": 0.039, "0 to 1.5 eV": 0.056}, "shares_at_the_fermi_level_percent": {"Mn 3d": 53, "O 2p": 36, "Y 4d": 1, "the rest": 10}, "states_at_the_fermi_level_per_eV_per_atom_of_its_element": {"Ba 5d": 0.001, "Y 4d": 0.006, "Mn 3d": 0.17, "O 2p": 0.046}}, "structure": {"origin_choice": 2, "cell": {"a": 5.564, "c": 7.611}, "sites": [["Ba", "2a", 0.75, 0.25, 0], ["Y", "2b", 0.75, 0.25, 0.5], ["Mn", "2c", 0.25, 0.25, 0.2604], ["Mn", "2c", 0.25, 0.25, 0.7253], ["O", "2c", 0.25, 0.25, 0.9952], ["O", "8j", 0.0063, 0.0063, 0.6841]], "relaxed_in": "r²SCAN+U (U = 1.7 eV on Mn)", "starting_structure": "a measured one from the Crystallography Open Database"}, "ground_state": {"method": "r²SCAN+U", "program": "our DFT code", "energy_above_hull_meV_per_atom": 0, "magnetic_order": "antiferromagnetic", "kind_of_order_is_decided_in_this_method": false}, "notes_on_the_results": {"notes": ["Within 1.5 eV of the Fermi level the density of states, per eV and atom and averaged over about 0.1 eV, is highest (0.60) at −1.35 eV. It stays above half of that from −1.58 to −1.23 eV, which reaches beyond those 1.5 eV. Within 1.5 eV of the Fermi level it is lowest (0.034) at +0.20 eV.", "The remaining notes are on the crystal's structure and ground state.", "The Mn ions lie on a symmetry axis and, by a rough count from the net moment, may have their d level partly filled, and no run started from a Jahn–Teller distortion that alternates from ion to ion. So r²SCAN+U could have missed a gap that needs such a distortion, or an order of the orbitals or charges.", "The electrons with a U may settle in several states, and this is the lowest that a search found in this cell.", "The crystal comes out as a metal with its U, which suits insulators: a U favours moments, and an order of charges or orbitals that would open a gap can be missed."]}, "run_times": {"this_property": ["Our DFT code, r²SCAN+U single point with density of states, 2 runs (18 atoms, 245 k-points, 1,296-point k-mesh for the density of states, spin-polarised): 92 s to 1.7 min each on 16 vCPUs (AMD EPYC).", "Of these, the runs added for the analysis of the shells (methods run: r²SCAN+U) used 27 vCPU-minutes.", "Of these, the runs added for the analysis of the Fermi level (methods run: r²SCAN+U) used 25 vCPU-minutes.", "A calculation may also rest on runs that weren't added for it."]}}